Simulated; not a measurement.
{"formula": "Tl3OI", "space_group": "P6_3/mmc", "property": "spin–orbit splittings at the band edges", "method": {"name": "r²SCAN with spin–orbit coupling", "program": "dft", "known_error": "In our tests on 11 semiconductors with no atom heavier than tellurium, r²SCAN's split-off energies were typically 5% under the measured ones (in Carrier and Wei, arXiv:cond-mat/0403409), while its gaps are usually too narrow, and its spin splittings have had only one test against measurement (Sakano et al., arXiv:1205.3005)."}, "notes": ["The bands, and so the gap, were made self-consistent with spin–orbit coupling, with no atom moved.", "The crystal has an inversion, which with time reversal keeps every level twofold, so no band's spins are split.", "The remaining notes are on the crystal's structure and ground state.", "The gap in r²SCAN+rVV10 is typically 20 to 30% too narrow, by our tests.", "With spin–orbit coupling a gap in r²SCAN+rVV10 is usually too narrow, so it needn't be nearer the real one than the gap without."], "values": {"r²SCAN_gap_without_the_coupling_eV": 1.58, "r²SCAN_gap_with_the_coupling_eV": 1.34, "valence_top_at": "M", "conduction_bottom_at": "M", "valence_spin_splitting_meV": 0, "valence_spin_splitting_coefficient_α_eV_Å": 0, "conduction_spin_splitting_meV": 0, "conduction_spin_splitting_coefficient_α_eV_Å": 0}, "structure": {"cell": {"a": 7.179, "c": 6.392}, "sites": [["Tl", "6h", 0.8401, 0.6802, 0.25], ["O", "2a", 0, 0, 0], ["I", "2c", "1/3", "2/3", 0.25]], "relaxed_in": "r²SCAN+rVV10", "starting_structure": "a calculated one, made by putting other elements into a structure from the Materials Project or the Crystallography Open Database and relaxing it with the learned potential PET-OMat"}, "ground_state": {"method": "r²SCAN+rVV10", "program": "dft", "energy_above_hull_meV_per_atom": 0, "magnetic_order": "none"}, "notes_on_the_results": {"notes": ["Without the coupling, the conduction edge at K has three levels within 957 meV. With it, the second pair of levels there lies 904 meV higher than the first, and the third 1.29 eV higher. The closest fit to one threefold level has a split-off energy of 657 meV. That doesn't count as a value, since levels so far apart may be unrelated, and fit by chance.", "Without the coupling, the valence edge isn't a threefold level that lies clear of the other bands, so it gets no split-off energy."]}, "run_times": {"this_property": ["r²SCAN single point, 2 runs (10 atoms): 8 s (4×4×4 k-mesh) and 11 s (162 k-points) on 4 vCPUs (AMD EPYC).", "r²SCAN single point with band energies, 2 runs (10 atoms, 4×4×4 k-mesh): 7 s (bands at 11 k-points) and 40 s (bands at 42 k-points) on 4 vCPUs.", "r²SCAN+SOC single point with band energies (10 atoms, 4×4×4 k-mesh, with a search for the band edges over many further k-points): 16 s on 16 vCPUs (AMD EPYC).", "Together these used 8.7 vCPU-minutes."]}}